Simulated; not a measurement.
{"formula": "PuBr3Cl", "space_group": "Imma", "property": "Bader charges", "method": {"name": "r²SCAN+rVV10, with Bader's analysis of the density", "program": "our DFT code", "known_error": "In our tests on over 100 crystals, our DFT code's and VASP's mean charges of an element differed by 0.01 e in the median, and by about 0.3 e at most, in perchlorates, where our DFT code's match a calculation with all the electrons."}, "notes": ["Sites are numbered by element in the order of the structure's list, and are given only where an element's atoms differ by 0.05 e or more.", "A Bader charge is not an oxidation state: in a salt it's usually smaller, and in an alloy it also counts how the atoms share the space.", "Our own script averages the atoms' charges, and gives any maximum of the density on a bond between two like atoms of a non-metal or metalloid to those atoms.", "The values leave out spin–orbit coupling.", "The remaining notes are on the crystal's structure and ground state.", "A partly filled 5f shell has several states in r²SCAN, and a calculation can end in one that is up to 0.1 eV per atom above the lowest, with another gap and another ranking of the magnetic orders.", "r²SCAN puts the filled 5f levels of plutonium too high and the empty ones too low, so the real gap may be much wider than r²SCAN's, as it was by 1.5 to 2 eV in our tests of three dioxides.", "With spin–orbit coupling a gap in r²SCAN+rVV10 is usually too narrow, so it needn't be nearer the real one than the gap without.", "r²SCAN+rVV10 can choose the wrong magnetic order, or give one to a crystal that really has none."], "caution": "The crystal's structure or ground state is in some doubt; see the notes after the results.", "values": {"mean_charges_e": {"Pu": 2.09, "Br": -0.49, "Cl": -0.62}, "charges_of_unlike_sites_e": {"Br1": -0.53, "Br2": -0.47}, "mean_basin_volumes_Å3": {"Pu": 19.2, "Br": 38.1, "Cl": 31.7}}, "structure": {"cell": {"a": 8.44, "b": 9.073, "c": 8.646}, "sites": [["Pu", "4c", 0.25, 0.25, 0.25], ["Br", "4e", 0, 0.25, 0.0324], ["Br", "8g", 0.25, 0.5427, 0.25], ["Cl", "4e", 0, 0.25, 0.4431]], "relaxed_in": "r²SCAN+rVV10", "starting_structure": "a calculated one from the Alexandria database"}, "ground_state": {"method": "r²SCAN+rVV10", "program": "our DFT code", "energy_above_hull_meV_per_atom": 46, "magnetic_order": "antiferromagnetic", "kind_of_order_is_decided_in_this_method": false}, "notes_on_the_results": {"notes": ["The remaining notes are on the crystal's structure and ground state.", "The ground state's moments on plutonium are the spins alone, without the orbital moments that spin–orbit coupling brings. The real moments on plutonium, and their order, may be quite different, or they may vanish.", "The magnetic order is undecided, since the lowest states are too close to rank with confidence.", "The gap depends on the order: in r²SCAN+rVV10 and on the same k-points, another state, with a net moment of 4.0 μB per formula unit, has a gap that is 0.13 eV narrower."]}, "run_times": {"this_property": ["Our DFT code, r²SCAN+rVV10 single point with Bader charges (20 atoms, 64 k-points, spin-polarised): 94 s on 16 vCPUs (Intel Xeon)."]}}